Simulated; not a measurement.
{"formula": "Ca4Bi2O", "space_group": "I4/mmm", "property": "point defect", "of": {"defect": "O vacancy"}, "method": {"name": "HSE06 supercell at one k-point, with the atoms held where r²SCAN+rVV10 left them after a search in PBEsol, and corrected for its size", "program": "VASP 6.6.1, with our DFT code for the band gap and the permittivities, and pydefect 0.10.1 for the correction", "known_error": "Seven anion vacancies' levels were 0.5 eV from measured ones on average."}, "notes": ["Charges from +2 to 0 were calculated, in a supercell of 49 atoms whose images lie 10.5 Å apart. There, at one mean-value k-point, away from Γ, VASP relaxed five defect structures with PBEsol, and then, with r²SCAN+rVV10, the best at each charge that the defect held. A relaxation stops, often at its first step in the second functional, once it is predicted to gain under 4 meV more in the first or 8 meV in the second, and that gain is counted. One that runs out of steps may have up to 50 meV left. The size correction (after Kumagai and Oba) uses a static permittivity of 18 to 44 by axis.", "The remaining notes are on the crystal's structure and ground state.", "Without spin–orbit coupling, the gap in r²SCAN+rVV10 of a compound of Pb, Bi or Po can be far wider than the real one, as it is in PbTe and Bi₂Te₃.", "With spin–orbit coupling a gap in r²SCAN+rVV10 is usually too narrow, so it needn't be nearer the real one than the gap without."], "caution": "Some of these results are doubtful; see the notes after them.", "values": {"host_band_gap_eV": 1.43, "stable_charges": [1, 0], "further_charges_may_be_stable": true, "transition_levels": [{"charges": "+1/0", "above_valence_band_eV": 0.78, "below_conduction_band_eV": 0.65}]}, "structure": {"cell": {"a": 4.715, "c": 16.432}, "sites": [["Ca", "4c", 0, 0.5, 0], ["Ca", "4e", 0, 0, 0.1632], ["Bi", "4e", 0, 0, 0.3594], ["O", "2a", 0, 0, 0]], "relaxed_in": "r²SCAN+rVV10", "starting_structure": "a calculated one from the Materials Project"}, "ground_state": {"method": "r²SCAN+rVV10", "program": "our DFT code", "energy_above_hull_meV_per_atom": 0, "magnetic_order": "none"}, "notes_on_the_results": {"notes": ["VASP then ran HSE06 on three of the defect's structures and on the perfect cell, with the atoms held. Those are the states that were stable in r²SCAN or might become so, and the hybrid hasn't tested any other charge. The valence-band top is the perfect cell's highest level, moved by r²SCAN's step from its k-point to the true top, and the gap of 1.4 eV is HSE06's by our DFT code. These values leave out spin–orbit coupling, which narrows the ground state's gap by 0.52 eV.", "As the Fermi level rises through the gap, the defect's charge goes from +1 to 0. (+1/0) lies 0.78 eV above the valence-band top and 0.65 eV below the conduction-band bottom. No negative state was found to be stable in the gap.", "Counting from the valence-band top, the study from r²SCAN+rVV10's energies, in the same gap, has (+1/0) at 0.79 eV.", "At a charge of +1, with one unpaired electron and 67% of the atoms' spin on six Ca, its 6 nearest Ca (at first 2.36 to 2.68 Å away) move about 0.15 Å outwards. At a charge of 0, its 6 nearest Ca (at first 2.36 to 2.68 Å away) move about 0.1 Å outwards.", "No run was made at a negative charge, since the search stops where PBEsol shows no level of the defect's own for more electrons, so such a state isn't ruled out."]}, "run_times": {"this_property": ["Our DFT code, r²SCAN single point, 2 runs (7 atoms): 5 s (75 k-points) and 6 s (243 k-points) on 4 vCPUs (AMD EPYC).", "Our DFT code, r²SCAN single point with band energies, 4 runs (7 atoms): from 5 s (75 k-points, bands at 12 k-points) to 8 s (75 k-points, bands at 39 k-points) on 4 vCPUs (AMD EPYC), summing to 25 s.", "Our DFT code, HSE06 single point with band energies (7 atoms, 147 k-points, bands at 3 k-points): 61 s on 16 vCPUs (AMD EPYC).", "Our DFT code, r²SCAN DFPT Γ-point phonons, permittivity and Born charges with their ground state (7 atoms, 147 k-points, 1,176-point k-mesh for the density and further k-points of its own for the field's response): 82 s on 16 vCPUs (AMD EPYC).", "Our DFT code, r²SCAN DFPT Γ-point phonons with their ground state (7 atoms, 512 k-points): 41 s on 16 vCPUs (AMD EPYC).", "pydefect, finite-size charge corrections, 7 runs: 2 to 3 s each on 4 vCPUs (AMD EPYC), summing to 16 s.", "Its runs, timed or not, include those on the perfect crystal, and the semilocal search for the defect's structures."]}}